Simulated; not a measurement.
{"formula": "La3Ru2In2", "space_group": "Pnma", "property": "electric field gradients and quadrupole couplings", "method": {"name": "r²SCAN", "program": "dft", "known_error": "In our tests on 74 crystals, 83 quadrupole couplings of various elements lay typically 10% from the measured ones, and within 25% four times in five, though small ones can be far off."}, "notes": ["The gradients are for atoms at rest. Vzz is the tensor's principal value of largest size. A coupling is the size of eQVzz/h, for the isotope's tabulated quadrupole moment Q (Stone, IAEA, INDC(NDS)-0833, 2021). A site's number counts its element's sites in the structure's order.", "Spin–orbit coupling is left out, which can move the gradients at and beside In. In our tests it moved some heavy elements' by next to nothing, and Bi's in Bi₂Se₃ by over half."], "caution": "Some of these results are doubtful; see the notes after them.", "structure": {"cell": {"a": 17.641, "b": 5.013, "c": 7.885}, "sites": [["La", "4c", 0.0758, 0.25, 0.0237], ["La", "4c", 0.141, 0.25, 0.47], ["La", "4c", 0.3293, 0.25, 0.2816], ["Ru", "4c", 0.2107, 0.25, 0.0322], ["Ru", "4c", 0.4608, 0.25, 0.2108], ["In", "4c", 0.3003, 0.25, 0.717], ["In", "4c", 0.4723, 0.25, 0.8435]], "relaxed_in": "r²SCAN", "starting_structure": "a guess, made by putting other elements into another crystal's structure, and relaxing or resizing it with learned potentials"}, "values": {"sites": {"La1": {"Vzz_1e21_V_per_m2": 25.6, "asymmetry": 0.4, "isotope": "139La", "quadrupole_coupling_size_MHz": 127, "highest_NQR_line_MHz": 26.8}, "La2": {"Vzz_1e21_V_per_m2": -7.59, "asymmetry": 0.72, "isotope": "139La", "quadrupole_coupling_size_MHz": 37.8, "highest_NQR_line_MHz": 7.66}, "La3": {"Vzz_1e21_V_per_m2": 21.4, "asymmetry": 0.22, "isotope": "139La", "quadrupole_coupling_size_MHz": 107, "highest_NQR_line_MHz": 22.8}, "Ru1": {"Vzz_1e21_V_per_m2": 18.4, "asymmetry": 0.18, "isotope": "101Ru", "quadrupole_coupling_size_MHz": 205, "highest_NQR_line_MHz": 61.1}, "Ru2": {"Vzz_1e21_V_per_m2": -14.6, "asymmetry": 0.7, "isotope": "101Ru", "quadrupole_coupling_size_MHz": 162, "highest_NQR_line_MHz": 45.1}, "In1": {"Vzz_1e21_V_per_m2": 7.19, "asymmetry": 0.16, "Vzz_axis": "at 83° to its shortest bond (to Ru)", "isotope": "115In", "quadrupole_coupling_size_MHz": 134, "highest_NQR_line_MHz": 22.3}, "In2": {"Vzz_1e21_V_per_m2": 8.65, "asymmetry": 0.91, "Vzz_axis": "at 86° to its shortest bond (to Ru)", "isotope": "115In", "quadrupole_coupling_size_MHz": 161, "highest_NQR_line_MHz": 25.0}}}, "ground_state": {"method": "r²SCAN", "program": "dft", "energy_above_hull_meV_per_atom": 3, "magnetic_order": "none"}, "notes_on_the_results": {"notes": ["By Löwdin's projections, In1's p orbital along the axis of Vzz holds 0.71 electrons, and the two across it 0.76 each on average; In2's p orbital along the axis of Vzz holds 0.66 electrons, and the two across it 0.76 each on average. These counts move charge from anions to cations, so they compare only between sites with like neighbours, and to about 0.03 electron. In our tests an imbalance of under 0.2 electron followed the gradient poorly.", "At La1, La2, La3, Ru1 and Ru2, a coarser mesh of k-points may change the gradient by up to a quarter, or by 0.04 × 10²¹ V/m² where it is small.", "Where the asymmetry is near 1, Vzz's sign and axis say little."]}, "run_times": {"this_property": ["r²SCAN single point with electric field gradients, 2 runs (28 atoms): 48 s (160 k-points) and 72 s (80 k-points) on 16 vCPUs (Intel Xeon).", "r²SCAN single point (28 atoms, 140 k-points): 1.9 min on 16 vCPUs (Intel Xeon).", "Together these used 62 vCPU-minutes."]}}